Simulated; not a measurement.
{"formula": "HgGa2S4", "space_group": "I-4", "property": "second-order optical susceptibility", "method": {"name": "r²SCAN perturbation theory to third order, for the electrons at low frequency with the ions held", "program": "The DFT code, with our own scripts for the figures over directions", "known_error": "In our tests on 17 crystals with gaps over 1.5 eV in r²SCAN, a main entry was typically 15% from the one measured with infrared light and at worst 3 times it, in NaNO₂, and small entries were far rougher."}, "notes": ["The response has local fields but no excitons, and keeps r²SCAN's own gap, which is about 2.1 eV on its k-mesh, though a mesh can miss the band edges.", "d is half of χ⁽²⁾, in Voigt's notation with x, y and z along a, b and c. Symmetry, and Kleinman's at low frequency, gives the entries that aren't listed, and all change sign in the inverted crystal.", "A powder's d is Kurtz and Perry's root mean square over orientations, which ignores phase matching. The largest d is a size, without its sign.", "Miller's ratio is the powder's d over the cube of the mean linear susceptibility.", "The tests that give the known error had no compound of Hg.", "The values leave out spin–orbit coupling.", "The remaining notes are on the crystal's structure and ground state.", "The gap in r²SCAN is typically 20 to 30% too narrow, by our tests."], "caution": "The crystal's structure or ground state is in some doubt; see the notes after the results.", "values": {"powder_d_pm_per_V": 22.1, "largest_d_with_pump_and_harmonic_polarised_alike_pm_per_V": 30.2, "light_polarised_for_that_d": "at θ = 55° from z and φ = −39° from x", "d_pm_per_V": {"d14": 25.6, "d31": -5.08}, "refractive_indices_for_light_polarised": {"across c": 2.483, "along c": 2.419}, "miller_ratio_pm_per_V": 0.17}, "measured": ["Measured: refractive index 2.6592 (at 549.5 nm, in the basal plane, 298 K).", "Measured: refractive index 2.5549 (at 600.9 nm, along c, 298 K).", "Measured: refractive index 2.337 (at 10400 nm, along c, 298 K).", "Measured: refractive index 2.5349 (at 632.8 nm, along c, 298 K)."], "structure": {"cell": {"a": 5.588, "c": 10.26}, "sites": [["Hg", "2a", 0, 0, 0], ["Ga", "2b", 0, 0, 0.5], ["Ga", "2c", 0, 0.5, 0.25], ["S", "8g", 0.2306, 0.2269, 0.6365]], "relaxed_in": "r²SCAN", "starting_structure": "a measured one from the Crystallography Open Database"}, "ground_state": {"method": "r²SCAN", "program": "dft", "energy_above_hull_meV_per_atom": 0, "magnetic_order": "none"}, "notes_on_the_results": {"notes": ["The remaining notes are on the crystal's structure and ground state.", "Learned potentials relaxed some other structures of this formula and put them higher, and DFT didn't calculate them, so one may still be lower."]}, "run_times": {"this_property": ["r²SCAN DFPT Raman tensors and χ⁽²⁾ with their ground state (7 atoms, 4×4×4 k-mesh, 7×7×7 k-mesh for the density and further k-points of its own for the field's response): 8 s on one H100 GPU."]}}